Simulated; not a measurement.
{"formula": "La3CuGeSe7", "space_group": "P6_3", "property": "point defect", "of": {"defect": "Cu on La's site"}, "method": {"name": "HSE06 supercell at one k-point, with the atoms held where r²SCAN+rVV10 left them after a search in PBEsol, and corrected for its size, with a higher spin's energy counted from its closed shell's by a second code", "program": "VASP 6.6.1, with our DFT code for the band gap and the permittivities, our DFT code for the energy of a higher spin against its closed shell, and pydefect 0.10.1 for the correction", "known_error": "This sort of defect wasn't checked systematically, but donors' levels deeper than 0.1 eV were 0.3 eV from measured ones on average, and anion vacancies' 0.5 eV. None of those checks against measurement had a state whose energy was counted from its closed shell's by a second code, as one is here."}, "notes": ["Charges from +2 to −4 were calculated, in a supercell of 48 atoms whose images lie 10.7 Å apart. There, at one mean-value k-point, away from Γ, VASP relaxed 24 defect structures with PBEsol, and then, with r²SCAN+rVV10, the best at each charge that the defect held. A relaxation stops, often at its first step in the second functional, once it is predicted to gain under 4 meV more in the first or 8 meV in the second, and that gain is counted. One that runs out of steps may have up to 50 meV left. The size correction (after Kumagai and Oba) uses a static permittivity of 15.0 to 16.9 by axis.", "The remaining notes are on the crystal's structure and ground state.", "r²SCAN+rVV10 puts Cu's and Ag's filled d levels too high, so such a compound's gap is typically 0.6 to 1.1 eV too narrow, and can close."], "values": {"host_band_gap_eV": 2.15, "stable_charges": [2, 1, 0, -1, -2], "transition_levels": [{"charges": "+2/+1", "above_valence_band_eV": null, "below_conduction_band_eV": null}, {"charges": "+1/0", "above_valence_band_eV": null, "below_conduction_band_eV": null}, {"charges": "0/-1", "above_valence_band_eV": null, "below_conduction_band_eV": null}, {"charges": "-1/-2", "above_valence_band_eV": 0.81, "below_conduction_band_eV": 1.34}]}, "structure": {"cell": {"a": 10.718, "c": 6.154}, "sites": [["La", "6c", 0.1306, 0.3562, 0], ["Cu", "2a", 0, 0, 0.0274], ["Ge", "2b", "1/3", "2/3", 0.4147], ["Se", "2b", "1/3", "2/3", 0.7924], ["Se", "6c", 0.0926, 0.2524, 0.5165], ["Se", "6c", 0.1006, 0.5797, 0.2644]], "relaxed_in": "r²SCAN+rVV10", "starting_structure": "a measured one from the Crystallography Open Database"}, "ground_state": {"method": "r²SCAN+rVV10", "program": "our DFT code", "energy_above_hull_meV_per_atom": 0, "magnetic_order": "none"}, "notes_on_the_results": {"notes": ["VASP then ran HSE06 on seven of the defect's structures and on the perfect cell, with the atoms held. Those are the states that were stable in r²SCAN or might become so, with any other spin that lay lowest in PBEsol but that neither of the two could hold, and the hybrid hasn't tested any other charge. The valence-band top is the perfect cell's highest level, moved by r²SCAN's step from its k-point to the true top, and the gap of 2.1 eV is HSE06's by our DFT code.", "As the Fermi level rises through the gap, the defect's charge goes from +2 to +1, then 0, then −1, then −2. (−1/−2) lies 0.81 eV above the valence-band top and 1.34 eV below the conduction-band bottom.", "At a charge of −2, it has 3 Se at 2.31 to 2.41 Å and 1 Cu at 2.41 Å, where La had 8 Se at 2.98 to 3.32 Å and 1 Cu at 3.35 Å (of which 5 Se are now 3.66 to 5.00 Å away), and lies 1.8 Å off the site. At a charge of −1, with one unpaired electron and 43% of the atoms' spin on one Cu, it has 4 Se at 2.49 to 2.68 Å, where La had 8 Se at 2.98 to 3.32 Å and 1 Cu at 3.35 Å (of which 1 Cu is now 3.80 Å away and 4 Se are now 3.88 to 4.33 Å away), and lies 1.4 Å off the site. At a charge of 0, with two unpaired electrons and 57% of the atoms' spin on two Cu and two Se, it has 4 Se at 2.48 to 2.67 Å, where La had 8 Se at 2.98 to 3.32 Å and 1 Cu at 3.35 Å (of which 1 Cu is now 3.80 Å away and 4 Se are now 3.85 to 4.32 Å away), and lies 1.4 Å off the site. At a charge of +1, with one unpaired electron and 52% of the atoms' spin on one Cu and one Se, it has 5 Se at 2.39 to 3.21 Å and 1 Cu at 3.18 Å, where La had 8 Se at 2.98 to 3.32 Å and 1 Cu at 3.35 Å (of which 3 Se are now 3.67 to 4.38 Å away), and lies 1.2 Å off the site, and one Se atom has moved 1.3 Å towards the defect's site, and two Se have formed a bond of 2.46 Å. At a charge of +2, it has 5 Se at 2.30 to 3.13 Å and 1 Cu at 3.34 Å, where La had 8 Se at 2.98 to 3.32 Å and 1 Cu at 3.35 Å (of which 3 Se are now 3.61 to 4.37 Å away), and lies 1.2 Å off the site, and one Se atom has moved 1.6 Å towards the defect's site, and two Se have formed a bond of 2.46 Å.", "Where a closed shell's last filled and first empty orbitals lay close in energy and were at least partly localised, our DFT code relaxed it in r²SCAN+rVV10 both without spin and as a triplet. For the charge of 0, where they lay 0.15 eV apart, the triplet was then relaxed in VASP too, and there it lies 0.01 eV lower than the closed shell. So the spin at 0 is unsure in r²SCAN+rVV10. Our DFT code then ran HSE06 on both spins, each held at its own structure in r²SCAN+rVV10. The higher spin's energy is VASP's for the closed shell plus our DFT code's difference, and its atoms' spins are our DFT code's, by Hirshfeld's partition. In HSE06 the triplet at 0 is 0.15 eV lower than the closed shell, and takes its place. That is too near for HSE06 to settle the spin. At the closed shell's structure instead, the triplet lies 0.07 eV lower than the closed shell. No state with opposed spins and no net moment was sought.", "Where Cu has a partly filled d or f shell, its levels are less sure, since its structures and spins come from semilocal functionals, and a hybrid too can misplace such a shell. Much of the conduction-band bottom lies on La, whose 4f levels r²SCAN+rVV10 misplaces, so the defect's levels are less sure than usual. That near the valence-band top, and at so high a charge, (+2/+1) may not lie in the gap at all, given the error of the correction for the cell's size.", "Each charge's spin was chosen at a k-point that splits degenerate levels, and in PBEsol unless another came close there or a triplet was run as above, so a higher one may be the true one. Only the nearest neighbours are listed, so longer bonds may be left out.", "The charge +1 came out stable by no more than this method's error, so it may not be stable at all.", "With two or more holes, this defect may have a lower structure than the search found, since the atoms around it can then bond or move in more ways than were tried. So the values that this is likeliest to change aren't given, and the others are for the structures that were found."]}, "run_times": {"this_property": ["Our DFT code, r²SCAN single point (24 atoms, 36 k-points): 44 s on 4 vCPUs (AMD EPYC).", "Our DFT code, r²SCAN single point (24 atoms, 96 k-points): 24 s on 16 vCPUs (AMD EPYC).", "Our DFT code, r²SCAN single point with band energies, 2 runs (24 atoms, 36 k-points): 26 s (bands at 18 k-points) and 40 s (bands at 38 k-points) on 16 vCPUs (AMD EPYC).", "Our DFT code, HSE06 single point with band energies (24 atoms, 36 k-points, bands at 4 k-points): 9.7 min on 32 vCPUs (AMD EPYC).", "Our DFT code, r²SCAN single point with band energies (24 atoms, 45 k-points, bands at 4 k-points): 46 s on 4 vCPUs (AMD EPYC).", "Our DFT code, r²SCAN DFPT Γ-point phonons, permittivity and Born charges with their ground state (24 atoms, 45 k-points, further k-points of its own for the field's response): 3.2 min on 16 vCPUs (AMD EPYC).", "pydefect, finite-size charge corrections, 36 runs: 2 to 4 s each on 4 vCPUs (AMD EPYC), summing to 81 s.", "Our DFT code, r²SCAN+rVV10 relaxation of a supercell's atoms, to compare its spins, 2 runs (48 atoms, 1 k-point): 79 s (2 steps) and 5.0 min (spin-polarised, 4 steps) on 4 vCPUs (Intel Xeon).", "Our DFT code, HSE06 single point of a supercell, to compare its spins, 3 runs (48 atoms, 1 k-point): from 99 s to 8.8 min (spin-polarised) on 4 vCPUs (Intel Xeon), summing to 14 min.", "Its runs, timed or not, include those on the perfect crystal, and the semilocal search for the defect's structures."]}}